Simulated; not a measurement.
{"formula": "CsRbAs2S4", "space_group": "C2", "property": "spin–orbit splittings at the band edges", "method": {"name": "r²SCAN with spin–orbit coupling", "program": "dft", "known_error": "In our tests on 11 semiconductors with no atom heavier than tellurium, r²SCAN's split-off energies were typically 5% under the measured ones (in Carrier and Wei, arXiv:cond-mat/0403409), while its gaps are usually too narrow, and its spin splittings have had only one test against measurement (Sakano et al., arXiv:1205.3005)."}, "notes": ["The bands, and so the gap, were made self-consistent with spin–orbit coupling, with no atom moved.", "Coordinates of k are in the reciprocal axes of the conventional cell.", "The remaining notes are on the crystal's structure and ground state.", "The gap in r²SCAN+rVV10 is typically 20 to 30% too narrow, by our tests."], "values": {"r²SCAN_gap_without_the_coupling_eV": 2.14, "r²SCAN_gap_with_the_coupling_eV": 2.13, "valence_top_at": "near k = (0.38, 0.29, −0.21)", "conduction_bottom_at": "near k = (0.06, 1, −0.29)", "valence_spin_splitting_meV": 5, "conduction_spin_splitting_meV": 5}, "structure": {"cell": {"a": 8.469, "b": 10.552, "c": 6.478, "beta": 116.68}, "sites": [["Cs", "2a", 0, 0, 0], ["Rb", "2b", 0, 0.3247, 0.5], ["As", "2a", 0, 0.5998, 0], ["As", "2b", 0, 0.728, 0.5], ["S", "4c", 0.1925, 0.6015, 0.449], ["S", "4c", 0.1941, 0.7255, 0.9508]], "relaxed_in": "r²SCAN+rVV10", "starting_structure": "a calculated one from the Open Quantum Materials Database"}, "ground_state": {"method": "r²SCAN+rVV10", "program": "dft", "energy_above_hull_meV_per_atom": 60, "magnetic_order": "none"}, "notes_on_the_results": {"notes": ["Without the coupling, neither edge is a threefold level that lies clear of the other bands, so no split-off energy is given.", "Spins at the valence edge: the band's two branches lie 4.6 meV apart. The edge is a valley away from the k-points at which time reversal makes them meet, so it has no linear coefficient.", "Spins at the conduction edge: the band's two branches lie 5.2 meV apart. The edge is a valley away from the k-points at which time reversal makes them meet, so it has no linear coefficient. Of such points the band comes nearest to the edge at the zone-boundary point k = (0, 1, 0), 46 meV higher, near which its branches part by 2αk, with α of 0.05 eV Å along [0 0 1] and next to nothing across it."]}, "run_times": {"this_property": ["r²SCAN single point, 2 runs (8 atoms): 6 s (36 k-points) and 12 s (150 k-points) on 4 vCPUs (AMD EPYC).", "r²SCAN single point with band energies (8 atoms, 36 k-points, bands at 108 k-points): 11 s on 16 vCPUs (Intel Xeon).", "r²SCAN single point with band energies, 3 runs (8 atoms, 36 k-points): from 6 s (bands at 10 k-points) to 14 s (bands at 69 k-points) on 4 vCPUs, summing to 29 s.", "r²SCAN+SOC single point with band energies (8 atoms, 36 k-points, with a search for the band edges over many further k-points): 32 s on 16 vCPUs (Intel Xeon).", "Together these used 15 vCPU-minutes."]}}